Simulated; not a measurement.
{"formula": "Zr2Pd2Cu2InAl", "space_group": "P-4m2", "property": "electric field gradients and quadrupole couplings", "method": {"name": "r²SCAN", "program": "our DFT code", "known_error": "In our tests on 74 crystals, 83 quadrupole couplings of various elements lay typically 10% from the measured ones, and within 25% four times in five, though small ones can be far off."}, "notes": ["The gradients are for atoms at rest. Vzz is the tensor's principal value of largest size. A coupling is the size of eQVzz/h, for the isotope's tabulated quadrupole moment Q (Stone, IAEA, INDC(NDS)-0833, 2021). A site's number counts its element's sites in the structure's order.", "Spin–orbit coupling is left out, which can move the gradients at and beside In. In our tests it moved some heavy elements' by next to nothing, and Bi's in Bi₂Se₃ by over half.", "The gradient at Pd is what is left of large parts that cancel. In our repeats of gradients over 0.3 × 10²¹ V/m² that passed our other checks, our DFT code's and VASP's sizes differed by over a quarter at 3 of 36 sites of Pd and 12 of 55 of Pt."], "caution": "Some of these results are doubtful; see the notes after them.", "values": {"sites": {"Zr1": {"Vzz_1e21_V_per_m2": -2.01, "asymmetry": 0.0, "isotope": "91Zr", "quadrupole_coupling_size_MHz": 8.55, "highest_NQR_line_MHz": 2.57}, "Zr2": {"Vzz_1e21_V_per_m2": 2.59, "asymmetry": 0.0, "isotope": "91Zr", "quadrupole_coupling_size_MHz": 11.0, "highest_NQR_line_MHz": 3.3}, "Pd": {"Vzz_1e21_V_per_m2": 2.52, "asymmetry": 0.65, "isotope": "105Pd", "quadrupole_coupling_size_MHz": 40.2, "highest_NQR_line_MHz": 11.3}, "Cu": {"Vzz_1e21_V_per_m2": 1.01, "asymmetry": 0.52, "Vzz_axis": "at right angles to c", "isotope": "63Cu", "quadrupole_coupling_size_MHz": 5.37, "highest_NQR_line_MHz": 2.8}, "In": {"Vzz_1e21_V_per_m2": 0.29, "asymmetry": 0.0, "isotope": "115In", "quadrupole_coupling_size_MHz": 5.35, "highest_NQR_line_MHz": 0.892}, "Al": {"Vzz_1e21_V_per_m2": 0.1, "asymmetry": 0.0, "isotope": "27Al", "quadrupole_coupling_size_MHz": 0.365, "highest_NQR_line_MHz": 0.109}}}, "structure": {"cell": {"a": 4.525, "c": 6.431}, "sites": [["Zr", "1a", 0, 0, 0], ["Zr", "1c", 0.5, 0.5, 0.5], ["Pd", "2g", 0, 0.5, 0.2667], ["Cu", "2g", 0, 0.5, 0.7348], ["In", "1b", 0.5, 0.5, 0], ["Al", "1d", 0, 0, 0.5]], "relaxed_in": "r²SCAN", "starting_structure": "a calculated one from the Open Quantum Materials Database"}, "ground_state": {"method": "r²SCAN", "program": "our DFT code", "energy_above_hull_meV_per_atom": 10, "magnetic_order": "none"}, "notes_on_the_results": {"notes": ["By Löwdin's projections, Cu's d orbitals hold 9.71 electrons, and dxy + dx²−y² − (dxz + dyz)/2 − dz² is 0.00, with z along the axis of Vzz. These counts move charge from anions to cations, so they compare only between sites with like neighbours, and to about 0.03 electron. A positive imbalance makes Vzz more positive, but uneven p orbitals, which aren't counted, often outweigh it.", "At Zr1, Zr2, Pd, In and Al, a coarser mesh of k-points may change the gradient by up to a quarter, or by 0.04 × 10²¹ V/m² where it is small."]}, "run_times": {"this_property": ["Our DFT code, r²SCAN single point with electric field gradients (8 atoms, 2,916 k-points): 23 s on 16 vCPUs (AMD EPYC).", "Our DFT code, r²SCAN single point with electric field gradients (8 atoms, 1,372 k-points): 39 s on 4 vCPUs (AMD EPYC).", "Our DFT code, r²SCAN single point (8 atoms, 640 k-points): 41 s on 4 vCPUs (AMD EPYC).", "Together these used 11 vCPU-minutes."]}}